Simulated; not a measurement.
{"series": "Sb in conducting nitrides, on a non-metal's site", "what_changes": "the host", "about": "These values are gathered from the members' own records, and the series may have further members that aren't given here. A pair of members is compared in the methods that have both. The methods disagree on it if two put it in opposite orders, each by more than any stated margin, and it's otherwise too close to tell if one is within that margin. Signs are counted likewise. A percentage is null where the mean size is within the margin. Agreement between methods doesn't show that they're right.", "quantities": [{"quantity": "the solution energy from the guest's element, with the replaced atom going to its own pure element, in eV", "methods_and_checks": ["Calculated in the DFT code at 0 K, at r²SCAN's structures, which began from a learned potential's search. The other methods are single points. These solution energies haven't been checked against measurements."], "members": [{"member": "TiN (N site)", "r²SCAN": 11.36, "PBEsol": 10.89, "RPBE": 9.99, "optB86b-vdW": 10.86}, {"member": "Ti₂AlN (N site)", "r²SCAN": 9.88, "PBEsol": 9.63, "RPBE": 8.78, "optB86b-vdW": 9.54}, {"member": "Ti₂N (N site)", "r²SCAN": 9.04, "PBEsol": 9.09, "RPBE": 8.11, "optB86b-vdW": 9.01}, {"member": "ordered TiAlN₂ (N site)", "r²SCAN": 12.89, "PBEsol": 12.16, "RPBE": 11.22, "optB86b-vdW": 12.21}, {"member": "ordered Ti₂CN (C site)", "r²SCAN": 8.72, "PBEsol": 8.08, "RPBE": 8.05, "optB86b-vdW": 8.16}, {"member": "ordered Ti₂CN (N site)", "r²SCAN": 10.08, "PBEsol": 9.67, "RPBE": 8.9, "optB86b-vdW": 9.69}, {"member": "V₂N (N site)", "r²SCAN": 9.03, "PBEsol": 9.09, "RPBE": 8.17, "optB86b-vdW": 8.9}, {"member": "hexagonal VN (N site)", "r²SCAN": 11.93, "PBEsol": 11.63, "RPBE": 10.56, "optB86b-vdW": 11.5}, {"member": "ZrN (N site)", "r²SCAN": 9.55, "PBEsol": 9.45, "RPBE": 8.6, "optB86b-vdW": 9.44}, {"member": "Nb₂N (N site)", "r²SCAN": 8.7, "PBEsol": 9.01, "RPBE": 8.03, "optB86b-vdW": 8.86}, {"member": "Nb₄N₃ (N site)", "r²SCAN": 9.26, "PBEsol": 9.27, "RPBE": 8.37, "optB86b-vdW": 9.15}, {"member": "hexagonal NbN (N site)", "r²SCAN": 10.3, "PBEsol": 10.09, "RPBE": 9.23, "optB86b-vdW": 10.08}, {"member": "orthorhombic MoN (N site)", "note": "Its own record lists a doubt.", "r²SCAN": 9.02, "PBEsol": 8.81, "RPBE": 7.87, "optB86b-vdW": 8.72}, {"member": "tetragonal Mo₂N (N site)", "note": "Its own record lists a doubt.", "r²SCAN": 8.31, "PBEsol": 8.59, "RPBE": 7.47, "optB86b-vdW": 8.41}, {"member": "HfN (N site)", "r²SCAN": 10.39, "PBEsol": 10.22, "RPBE": 9.25, "optB86b-vdW": 10.17}, {"member": "Ta₂N (N site)", "r²SCAN": 10.06, "PBEsol": 10.16, "RPBE": 9.2, "optB86b-vdW": 10.0}, {"member": "Ta₄N₅ (N site)", "r²SCAN": 8.07, "PBEsol": 7.51, "RPBE": 7.09, "optB86b-vdW": 7.59}, {"member": "Ta₅N₆ (N site)", "note": "Its own record lists a doubt.", "r²SCAN": 7.44, "PBEsol": 7.12, "RPBE": 6.59, "optB86b-vdW": 7.14}, {"member": "ordered Ta₄N₃ (N site)", "note": "Its own record lists a doubt.", "r²SCAN": 10.06, "PBEsol": 10.05, "RPBE": 9.06, "optB86b-vdW": 9.89}, {"member": "ordered TiTaN₂ (N site)", "r²SCAN": 10.04, "PBEsol": 10.35, "RPBE": 9.17, "optB86b-vdW": 10.14}, {"member": "ε-TaN (N site)", "note": "Its own record lists a doubt.", "r²SCAN": 11.36, "PBEsol": 10.93, "RPBE": 10.13, "optB86b-vdW": 10.91}, {"member": "θ-TaN (N site)", "r²SCAN": 11.37, "PBEsol": 11.05, "RPBE": 10.17, "optB86b-vdW": 11.03}, {"member": "NbO-type WN (N site)", "r²SCAN": 7.49, "PBEsol": 7.28, "RPBE": 6.86, "optB86b-vdW": 7.47}], "agreement": {"margin": 0.05, "all methods": {"on_each_member's_sign": {"agree": 23, "disagree": 0}, "on_each_pair's_order": {"agree": 228, "disagree": 7, "too_close_to_tell": 18}}, "PBEsol against r²SCAN": {"on_each_member's_sign": {"agree": 23, "disagree": 0}, "on_each_pair's_order": {"agree": 232, "disagree": 5, "too_close_to_tell": 16}, "mean_difference": -0.183, "mean_absolute_difference_as_percent_of_the_mean_size": 2.9, "mean_absolute_difference_in_changes_between_members_as_percent_of_their_mean_size": 21.1}, "RPBE against r²SCAN": {"on_each_member's_sign": {"agree": 23, "disagree": 0}, "on_each_pair's_order": {"agree": 234, "disagree": 2, "too_close_to_tell": 17}, "mean_difference": -1.02, "mean_absolute_difference_as_percent_of_the_mean_size": 10.5, "mean_absolute_difference_in_changes_between_members_as_percent_of_their_mean_size": 17.6}, "optB86b-vdW against r²SCAN": {"on_each_member's_sign": {"agree": 23, "disagree": 0}, "on_each_pair's_order": {"agree": 234, "disagree": 3, "too_close_to_tell": 16}, "mean_difference": -0.238, "mean_absolute_difference_as_percent_of_the_mean_size": 2.8, "mean_absolute_difference_in_changes_between_members_as_percent_of_their_mean_size": 16.5}}}, {"quantity": "the migration barrier of the guest and a vacancy as a pair, along the easiest direction, in eV", "methods_and_checks": ["Calculated in the DFT code at 0 K, at r²SCAN's structures, which began from a learned potential's search. The other methods are single points. In compounds, activation energies were on average 51% off the measured ones, and 9 of 10 were too high. That misses our mark for the values."], "members": [{"member": "TiN (N site)", "r²SCAN": 3.16, "PBEsol": 3.08, "RPBE": 2.74, "optB86b-vdW": 3.06}, {"member": "ordered TiAlN₂ (N site)", "r²SCAN": 3.73, "PBEsol": 3.47, "RPBE": 3.22, "optB86b-vdW": 3.45}, {"member": "hexagonal VN (N site)", "note": "A host atom's hop limits the path, and atoms can take wrong sites well under its top. Cycles with two host atoms on wrong sites weren't tried, so the barrier is an upper bound. Its own record lists a doubt.", "r²SCAN": 4.34, "PBEsol": 4.17, "RPBE": 3.96, "optB86b-vdW": 4.11}, {"member": "ZrN (N site)", "r²SCAN": 3.13, "PBEsol": 3.22, "RPBE": 2.84, "optB86b-vdW": 3.18}, {"member": "hexagonal NbN (N site)", "note": "Its own record lists a doubt.", "r²SCAN": 4.21, "PBEsol": 3.97, "RPBE": 3.81, "optB86b-vdW": 3.91}, {"member": "HfN (N site)", "r²SCAN": 3.21, "PBEsol": 3.28, "RPBE": 2.93, "optB86b-vdW": 3.25}, {"member": "ordered TiTaN₂ (N site)", "r²SCAN": 2.81, "PBEsol": 2.78, "RPBE": 2.5, "optB86b-vdW": 2.8}, {"member": "θ-TaN (N site)", "note": "Its own record lists a doubt.", "r²SCAN": 4.68, "PBEsol": 4.47, "RPBE": 4.25, "optB86b-vdW": 4.39}], "agreement": {"margin": 0.05, "all methods": {"on_each_member's_sign": {"agree": 8, "disagree": 0}, "on_each_pair's_order": {"agree": 26, "disagree": 0, "too_close_to_tell": 2}}, "PBEsol against r²SCAN": {"on_each_member's_sign": {"agree": 8, "disagree": 0}, "on_each_pair's_order": {"agree": 26, "disagree": 0, "too_close_to_tell": 2}, "mean_difference": -0.104, "mean_absolute_difference_as_percent_of_the_mean_size": 3.9, "mean_absolute_difference_in_changes_between_members_as_percent_of_their_mean_size": 20.3}, "RPBE against r²SCAN": {"on_each_member's_sign": {"agree": 8, "disagree": 0}, "on_each_pair's_order": {"agree": 26, "disagree": 0, "too_close_to_tell": 2}, "mean_difference": -0.377, "mean_absolute_difference_as_percent_of_the_mean_size": 10.3, "mean_absolute_difference_in_changes_between_members_as_percent_of_their_mean_size": 11.7}, "optB86b-vdW against r²SCAN": {"on_each_member's_sign": {"agree": 8, "disagree": 0}, "on_each_pair's_order": {"agree": 26, "disagree": 0, "too_close_to_tell": 2}, "mean_difference": -0.14, "mean_absolute_difference_as_percent_of_the_mean_size": 4.4, "mean_absolute_difference_in_changes_between_members_as_percent_of_their_mean_size": 22.1}}}, {"quantity": "the activation energy at a fixed concentration of vacancies, in eV", "methods_and_checks": ["Calculated in the DFT code at 0 K, at r²SCAN's structures, which began from a learned potential's search. The other methods are single points. In compounds, activation energies were on average 51% off the measured ones, and 9 of 10 were too high. That misses our mark for the values."], "members": [{"member": "TiN (N site)", "r²SCAN": 2.86, "PBEsol": 2.84, "RPBE": 2.48, "optB86b-vdW": 2.82}, {"member": "ordered TiAlN₂ (N site)", "r²SCAN": 2.52, "PBEsol": 2.59, "RPBE": 2.24, "optB86b-vdW": 2.47}, {"member": "hexagonal VN (N site)", "note": "A host atom's hop limits the path, and atoms can take wrong sites well under its top. Cycles with two host atoms on wrong sites weren't tried, so the barrier is an upper bound. Its own record lists a doubt.", "r²SCAN": 3.48, "PBEsol": 3.42, "RPBE": 3.18, "optB86b-vdW": 3.34}, {"member": "ZrN (N site)", "r²SCAN": 2.91, "PBEsol": 3.03, "RPBE": 2.66, "optB86b-vdW": 2.99}, {"member": "hexagonal NbN (N site)", "note": "Its own record lists a doubt.", "r²SCAN": 3.72, "PBEsol": 3.51, "RPBE": 3.35, "optB86b-vdW": 3.47}, {"member": "HfN (N site)", "r²SCAN": 2.81, "PBEsol": 2.96, "RPBE": 2.6, "optB86b-vdW": 2.88}, {"member": "ordered TiTaN₂ (N site)", "r²SCAN": 2.37, "PBEsol": 1.6, "RPBE": 1.74, "optB86b-vdW": 1.82}, {"member": "θ-TaN (N site)", "note": "Its own record lists a doubt.", "r²SCAN": 4.17, "PBEsol": 4.01, "RPBE": 3.79, "optB86b-vdW": 3.95}], "agreement": {"margin": 0.05, "all methods": {"on_each_member's_sign": {"agree": 8, "disagree": 0}, "on_each_pair's_order": {"agree": 26, "disagree": 0, "too_close_to_tell": 2}}, "PBEsol against r²SCAN": {"on_each_member's_sign": {"agree": 8, "disagree": 0}, "on_each_pair's_order": {"agree": 26, "disagree": 0, "too_close_to_tell": 2}, "mean_difference": -0.11, "mean_absolute_difference_as_percent_of_the_mean_size": 6.3, "mean_absolute_difference_in_changes_between_members_as_percent_of_their_mean_size": 42.7}, "RPBE against r²SCAN": {"on_each_member's_sign": {"agree": 8, "disagree": 0}, "on_each_pair's_order": {"agree": 26, "disagree": 0, "too_close_to_tell": 2}, "mean_difference": -0.35, "mean_absolute_difference_as_percent_of_the_mean_size": 11.3, "mean_absolute_difference_in_changes_between_members_as_percent_of_their_mean_size": 19.2}, "optB86b-vdW against r²SCAN": {"on_each_member's_sign": {"agree": 8, "disagree": 0}, "on_each_pair's_order": {"agree": 26, "disagree": 0, "too_close_to_tell": 2}, "mean_difference": -0.137, "mean_absolute_difference_as_percent_of_the_mean_size": 5.6, "mean_absolute_difference_in_changes_between_members_as_percent_of_their_mean_size": 32.1}}}, {"quantity": "the binding energy of the lowest pair of the guest and a vacancy, positive where they attract, in eV", "methods_and_checks": ["Calculated in the DFT code at 0 K, at r²SCAN's structures, which began from a learned potential's search. The other methods are single points. In compounds, activation energies were on average 51% off the measured ones, and 9 of 10 were too high. That misses our mark for the values."], "members": [{"member": "TiN (N site)", "r²SCAN": 0.3, "PBEsol": 0.24, "RPBE": 0.26, "optB86b-vdW": 0.24}, {"member": "ordered TiAlN₂ (N site)", "r²SCAN": 1.21, "PBEsol": 0.88, "RPBE": 0.98, "optB86b-vdW": 0.98}, {"member": "hexagonal VN (N site)", "note": "A host atom's hop limits the path, and atoms can take wrong sites well under its top. Cycles with two host atoms on wrong sites weren't tried, so the barrier is an upper bound. Its own record lists a doubt.", "r²SCAN": 0.87, "PBEsol": 0.75, "RPBE": 0.78, "optB86b-vdW": 0.76}, {"member": "ZrN (N site)", "r²SCAN": 0.22, "PBEsol": 0.19, "RPBE": 0.17, "optB86b-vdW": 0.19}, {"member": "hexagonal NbN (N site)", "note": "Its own record lists a doubt.", "r²SCAN": 0.49, "PBEsol": 0.46, "RPBE": 0.46, "optB86b-vdW": 0.44}, {"member": "HfN (N site)", "r²SCAN": 0.4, "PBEsol": 0.33, "RPBE": 0.33, "optB86b-vdW": 0.36}, {"member": "ordered TiTaN₂ (N site)", "r²SCAN": 0.44, "PBEsol": 1.18, "RPBE": 0.76, "optB86b-vdW": 0.98}, {"member": "θ-TaN (N site)", "note": "Its own record lists a doubt.", "r²SCAN": 0.5, "PBEsol": 0.46, "RPBE": 0.46, "optB86b-vdW": 0.45}], "agreement": {"margin": 0.05, "all methods": {"on_each_member's_sign": {"agree": 8, "disagree": 0}, "on_each_pair's_order": {"agree": 21, "disagree": 3, "too_close_to_tell": 4}}, "PBEsol against r²SCAN": {"on_each_member's_sign": {"agree": 8, "disagree": 0}, "on_each_pair's_order": {"agree": 21, "disagree": 3, "too_close_to_tell": 4}, "mean_difference": 0.0075, "mean_absolute_difference_as_percent_of_the_mean_size": 32.1, "mean_absolute_difference_in_changes_between_members_as_percent_of_their_mean_size": 79.8}, "RPBE against r²SCAN": {"on_each_member's_sign": {"agree": 8, "disagree": 0}, "on_each_pair's_order": {"agree": 23, "disagree": 1, "too_close_to_tell": 4}, "mean_difference": -0.0287, "mean_absolute_difference_as_percent_of_the_mean_size": 19.6, "mean_absolute_difference_in_changes_between_members_as_percent_of_their_mean_size": 42.0}, "optB86b-vdW against r²SCAN": {"on_each_member's_sign": {"agree": 8, "disagree": 0}, "on_each_pair's_order": {"agree": 21, "disagree": 2, "too_close_to_tell": 5}, "mean_difference": -0.00375, "mean_absolute_difference_as_percent_of_the_mean_size": 25.1, "mean_absolute_difference_in_changes_between_members_as_percent_of_their_mean_size": 57.7}}}]}